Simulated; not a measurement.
{"formula": "Sr2Rh3PtGa4", "space_group": "P-4m2", "property": "relaxed structure and formation energy", "method": {"name": "r²SCAN", "program": "dft", "known_error": "On alloys and other crystals with few anions or none in our tests, it missed measured formation enthalpies by 0.05 eV per atom and volumes by 1.5% on average. Its competing phases and elements may have used any of our builds. Put on one zero, their energies agreed within 0.13 meV per atom in nine of ten, but about one magnetic run in fifty ended in another state."}, "notes": ["A learned potential took the relaxation's first steps, and DFT finished it. No distortion of lower symmetry was looked for, except any that an order of spins or orbitals brings, so the crystal may be unstable against one.", "The values with spin–orbit coupling rest on a further run, with no atom moved. All the others leave it out.", "The hull is built from a list of measured and predicted phases of these elements, in the same method. Most of those were relaxed by a learned potential and then loosely by DFT, which in a few left the potential's cell as it was.", "In our tests the cohesive energies of 22 transition metals missed by 0.4 eV per atom on average, and a compound carries its elements' errors in proportion.", "The states at the Fermi level are averaged over about 0.1 eV.", "A label such as Rh1 counts that element's sites, in the structure's order.", "The formation energy is relative to fcc Sr (ferromagnetic in r²SCAN, unlike the real metal; the moments lower that metal by about 8 meV per Sr atom), fcc Rh, fcc Pt and α-Ga.", "Our list of phases has no other structure of this formula, so none was compared."], "structure": {"cell": {"a": 4.313, "c": 10.248}, "sites": [["Sr", "2g", 0, 0.5, 0.246], ["Rh", "1a", 0, 0, 0], ["Rh", "2g", 0, 0.5, 0.6244], ["Pt", "1b", 0.5, 0.5, 0], ["Ga", "1c", 0.5, 0.5, 0.5], ["Ga", "1d", 0, 0, 0.5], ["Ga", "2g", 0, 0.5, 0.8721]], "relaxed_in": "r²SCAN", "before_relaxation": {"source": "a calculated one from the Alexandria database", "space_group": "P-4m2", "cell": {"a": 4.336, "c": 10.402}, "sites": [["Sr", "2g", 0, 0.5, 0.2461], ["Rh", "1a", 0, 0, 0], ["Rh", "2g", 0, 0.5, 0.6262], ["Pt", "1b", 0.5, 0.5, 0], ["Ga", "1c", 0.5, 0.5, 0.5], ["Ga", "1d", 0, 0, 0.5], ["Ga", "2g", 0, 0.5, 0.8718]]}}, "values": {"formation_energy_eV_per_atom": -0.778, "energy_above_hull_meV_per_atom": 40, "cohesive_energy_eV_per_atom": 4.47, "band_gap_eV": 0.0, "states_at_fermi_level_per_eV_per_atom": 0.38, "unenhanced_sommerfeld_coefficient_mJ_per_K2_per_mol_of_atoms": 0.9, "density_g_per_cm3": 8.35, "volume_Å3_per_atom": 19.06, "magnetic_order": "none", "formation_energy_with_spin_orbit_eV_per_atom": -0.769, "band_gap_with_spin_orbit_eV": 0.0, "states_at_fermi_level_with_spin_orbit_per_eV_per_atom": 0.38, "dimensions_of_bonding": 3, "is_polar": false, "nearest_neighbours_Å": {"Rh–Ga": 2.51, "Pt–Ga": 2.52, "Sr–Ga": 3.28}, "neighbours": {"Sr": "8 Ga (4 at 3.28 and 4 at 3.38 Å), 6 Rh (2 at 3.32 and 4 at 3.33 Å) and 2 Pt at 3.32 Å", "Rh1": "4 Ga at 2.52 Å, 4 Pt at 3.05 Å and 4 Sr at 3.32 Å [distorted cuboctahedron]", "Rh2": "5 Ga (4 at 2.51 and 1 at 2.54 Å) and 4 Sr at 3.33 Å", "Pt": "4 Ga at 2.52 Å, 4 Rh at 3.05 Å and 4 Sr at 3.32 Å [distorted cuboctahedron]", "Ga1 and Ga2": "4 Rh at 2.51 Å, 4 Ga at 3.05 Å and 4 Sr at 3.38 Å", "Ga3": "3 Rh (2 at 2.52 and 1 at 2.54 Å), 2 Pt at 2.52 Å and 4 Sr at 3.28 Å"}, "shortest_distances_of_other_pairs_Å": {"Rh–Rh": 3.98}, "lowest_mixture_of_other_formulas": [{"formula": "SrRh2Ga2", "space_group": "Fddd", "share_of_atoms": 0.667, "formation_energy_eV_per_atom": -0.768, "structure_is_from": "the Materials Project"}, {"formula": "Sr2RhPt3Ga4", "space_group": "P-4m2", "share_of_atoms": 0.333, "formation_energy_eV_per_atom": -0.918, "structure_is_from": "Alexandria"}], "energy_above_that_mixture_meV_per_atom": 40}, "notes_on_the_results": {"notes": ["No lower state came from starting with parallel spins."]}, "run_times": {"relaxation_and_ground_state": ["The learned potential PET-MAD, first guess at the structure, which DFT may not use (10 atoms): 12 s on 4 vCPUs (AMD EPYC).", "r²SCAN single point, 5 runs (10 atoms): from 13 s (192 k-points, light settings) to 27 s (486 k-points) on 4 vCPUs (AMD EPYC), summing to 1.9 min.", "r²SCAN relaxation (10 atoms, 196 k-points, 5 steps): 27 s on 4 vCPUs (AMD EPYC).", "r²SCAN single point with band energies (10 atoms, 256 k-points, bands at 126 k-points): 18 s on 16 vCPUs (AMD EPYC).", "r²SCAN single point with density of states (10 atoms, 147 k-points, 1,176-point k-mesh for the density of states): 40 s on 4 vCPUs (AMD EPYC).", "r²SCAN+SOC single point with density of states (10 atoms, 147 k-points, 1,176-point k-mesh for the density of states): 40 s on 16 vCPUs (AMD EPYC).", "Together these used 28 vCPU-minutes."]}}